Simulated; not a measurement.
{"formula": "BiMgO2F", "space_group": "P4mm", "property": "quasiparticle band gap", "method": {"name": "G₀W₀ from r²SCAN, without phonons or spin–orbit coupling, but for the values that name the coupling", "program": "dft", "known_error": "In our tests on nine simple compounds of Tl, Pb or Bi, G₀W₀ from r²SCAN was 0.3 eV too wide on average with spin–orbit coupling."}, "notes": ["For the gap with spin–orbit coupling, each band edge is moved as the coupling moves it in r²SCAN.", "Excitons absorb light below this gap: by some tens of meV in a covalent semiconductor, by up to several tenths of an eV in an oxide, and by 1 to 4 eV where molecular ions or separate groups, such as NO₂⁻ or VO₄³⁻, hold them.", "The DFT code gives the quasiparticle levels, and our own scripts extrapolate them in plane waves and k-points and interpolate them onto a denser mesh of k-points.", "Coordinates of k are in the reciprocal axes of the conventional cell."], "caution": "Some of these results are doubtful; see the notes after them.", "values": {"band_gap_eV": 4.09, "gap_type": "indirect", "valence_top_at": "M", "conduction_bottom_at": "Z", "least_direct_gap_eV": 4.6, "least_direct_gap_at": "near k = (0.05, 0, 0.5)", "numerical_error_eV": 0.08, "quasiparticle_weight_at_valence_top": 0.76, "quasiparticle_weight_at_conduction_bottom": 0.84, "gap_between_the_same_states_in_r²SCAN_eV": 2.84, "gap_between_the_same_states_with_bare_exchange_eV": 10.5, "band_gap_with_spin_orbit_eV": 3.88, "conduction_bottom_with_spin_orbit_at": "near k = (0.03, 0.03, 0.5)", "least_direct_gap_with_spin_orbit_eV": 4.25}, "structure": {"cell": {"a": 3.836, "c": 4.833}, "sites": [["Bi", "1a", 0, 0, 0], ["Mg", "1b", 0.5, 0.5, 0.3704], ["O", "2c", 0.5, 0, 0.236], ["F", "1b", 0.5, 0.5, 0.7643]], "relaxed_in": "r²SCAN", "starting_structure": "a calculated one from the Open Quantum Materials Database"}, "ground_state": {"method": "r²SCAN", "program": "dft", "energy_above_hull_meV_per_atom": 2, "band_gap_eV": 2.75, "band_gap_with_spin_orbit_eV": 2.5, "magnetic_order": "none"}, "notes_on_the_results": {"notes": ["In r²SCAN the valence-band top is at R, where G₀W₀'s band is too near its own top to tell which is higher.", "In r²SCAN, G₀W₀'s two edge states lie 0.09 eV farther apart than r²SCAN's own band edges.", "On 64 k-points, with the screening and the empty bands cut off at 100 eV, G₀W₀'s gap is an unconverged 3.55 eV. Extrapolating the mesh, from 32 and 64 points, changes that by −0.01 eV. Extrapolating the basis, by runs with harder PAW files and cutoffs of up to 400 eV on a coarser mesh, and by a remainder that is fitted to higher cutoffs in small cells, changes it by +0.56 eV. The numerical error is about ±0.08 eV, mostly from the basis."]}, "run_times": {"this_property": ["G₀W₀@r²SCAN quasiparticle energies with their ground state, 6 runs (5 atoms): from 5 s (2×2×2 k-mesh, 183 bands, 100 eV screening cutoff) to 77 s (2×2×2 k-mesh, 1,318 bands, 400 eV screening cutoff) on 4 vCPUs (Intel Xeon), summing to 2.5 min.", "r²SCAN single point with band energies, 2 runs (5 atoms, 150 k-points): 4 s (bands at 3 k-points) and 6 s (bands at 8 k-points) on 4 vCPUs (Intel Xeon).", "r²SCAN+SOC single point with band energies (5 atoms, 150 k-points, with a search for the band edges over many further k-points): 3 s on 16 vCPUs (AMD EPYC).", "Together these used 11 vCPU-minutes."]}}